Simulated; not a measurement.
{"formula": "La6YRh4", "space_group": "P1", "property": "relaxed structure and formation energy", "method": {"name": "r²SCAN", "program": "dft", "known_error": "On alloys and other crystals with few anions or none in our tests, it missed measured formation enthalpies by 0.05 eV per atom and volumes by 1.5% on average. Its competing phases and elements may have used any of our builds. Put on one zero, their energies agreed within 0.13 meV per atom in nine of ten, but about one magnetic run in fifty ended in another state."}, "notes": ["The hull is built from a list of measured and predicted phases of these elements, in the same method. Most of those were relaxed by a learned potential and then loosely by DFT, which in a few left the potential's cell as it was.", "In our tests the cohesive energies of 22 transition metals missed by 0.4 eV per atom on average, and a compound carries its elements' errors in proportion.", "The states at the Fermi level are averaged over about 0.1 eV.", "A label such as La1 counts that element's sites, in the structure's order.", "The formation energy is relative to double hcp La, hcp Y (ferromagnetic in r²SCAN, unlike the real metal; the moments lower that metal by about 40 meV per Y atom) and fcc Rh.", "Our list of phases has no other structure of this formula, so none was compared."], "values": {"formation_energy_eV_per_atom": -0.573, "energy_above_hull_meV_per_atom": 92, "cohesive_energy_eV_per_atom": 5.07, "band_gap_eV": 0.0, "states_at_fermi_level_per_eV_per_atom": 0.82, "unenhanced_sommerfeld_coefficient_mJ_per_K2_per_mol_of_atoms": 1.93, "density_g_per_cm3": 7.26, "volume_Å3_per_atom": 27.72, "magnetic_order": "none", "dimensions_of_bonding": 3, "is_polar": true, "nearest_neighbours_Å": {"La–Rh": 2.67, "Y–Rh": 2.73}, "neighbours": {"La1": "5 Rh (2 at 2.69 to 2.97 and 3 at 3.33 to 3.64 Å, the nearest two 105° apart), 1 Y at 3.46 Å and 6 La at 3.65 to 3.87 Å", "La2": "3 Rh (1 at 2.74, 1 at 2.91 and 1 at 3.01 Å) and 6 La at 3.44 to 3.98 Å", "La3": "4 Rh at 2.95 to 3.49 Å, 2 Y at 3.44 and 3.69 Å and 5 La at 3.45 to 3.91 Å", "La4": "4 Rh at 2.78 to 3.23 Å, 6 La at 3.44 to 3.91 Å and 1 Y at 3.52 Å [1 more Rh at 3.81 Å]", "La5": "3 Rh (1 at 2.67, 1 at 2.79 and 1 at 2.94 Å), 2 Y at 3.56 and 3.64 Å and 5 La at 3.60 to 3.91 Å [1 more Rh at 3.83 Å]", "La6": "4 Rh at 2.69 to 3.34 Å, 8 La at 3.66 to 3.98 Å and 1 Y at 3.82 Å [1 more Rh at 3.81 Å]", "Y": "4 Rh at 2.73 to 3.06 Å and 7 La at 3.44 to 3.82 Å", "Rh1": "6 La at 2.69 to 3.49 Å and 1 Y at 2.79 Å", "Rh2": "6 La (4 at 2.69 to 2.95 and 2 at 3.33 to 3.39 Å), 1 Y at 2.86 Å and 1 Rh at 2.96 Å", "Rh3": "1 Y at 2.73 Å and 5 La at 2.74 to 3.19 Å", "Rh4": "5 La at 2.67 to 3.23 Å, 1 Rh at 2.96 Å and 1 Y at 3.06 Å"}, "lowest_mixture_of_other_formulas": [{"formula": "La5Rh3", "space_group": "P-1", "share_of_atoms": 0.703, "formation_energy_eV_per_atom": -0.67, "structure_is_from": "Alexandria"}, {"formula": "La7Rh3", "space_group": "P6_3mc", "share_of_atoms": 0.151, "formation_energy_eV_per_atom": -0.572, "structure_is_from": "the Materials Project"}, {"formula": "Y5Rh3", "space_group": "P4/ncc", "share_of_atoms": 0.145, "formation_energy_eV_per_atom": -0.737, "structure_is_by_analogy": true}], "energy_above_that_mixture_meV_per_atom": 92}, "structure": {"cell": {"a": 6.402, "b": 6.773, "c": 8.025, "alpha": 106.2, "beta": 101.63, "gamma": 106.58}, "sites": [["La", "1a", 0, 0, 0], ["La", "1a", -0.02, 0.8093, 0.382], ["La", "1a", 0.0275, 0.4449, 0.7412], ["La", "1a", 0.3407, 0.5982, 0.191], ["La", "1a", 0.4688, 0.1499, 0.7767], ["La", "1a", 0.6371, 0.1884, 0.2744], ["Y", "1a", 0.5315, 0.6149, 0.6397], ["Rh", "1a", 0.19, 0.2534, 0.3556], ["Rh", "1a", 0.4455, 0.8319, 0.9648], ["Rh", "1a", 0.7046, 0.9767, 0.553], ["Rh", "1a", 0.7312, 0.562, -0.0026]], "relaxed_in": "r²SCAN", "before_relaxation": {"source": "a calculated one from the Alexandria database", "space_group": "P1", "cell": {"a": 6.303, "b": 6.76, "c": 8.063, "alpha": 105.9, "beta": 100.98, "gamma": 105.79}, "sites": [["La", "1a", 0, 0, 0], ["La", "1a", 0.0045, 0.8039, 0.3892], ["La", "1a", 0.0313, 0.438, 0.7414], ["La", "1a", 0.3612, 0.5905, 0.187], ["La", "1a", 0.4691, 0.1509, 0.7804], ["La", "1a", 0.6418, 0.1891, 0.279], ["Y", "1a", 0.5419, 0.615, 0.6382], ["Rh", "1a", 0.1897, 0.2523, 0.3678], ["Rh", "1a", 0.4464, 0.8314, 0.9593], ["Rh", "1a", 0.6971, 0.9743, 0.541], ["Rh", "1a", 0.7498, 0.561, 0.0028]]}}, "notes_on_the_results": {"notes": ["DFT reaches this structure both by itself and after a learned potential has taken the relaxation's first steps. No distortion of lower symmetry was looked for, except any that an order of spins or orbitals brings, so the crystal may be unstable against one.", "No lower state came from starting with parallel or opposed spins."]}, "run_times": {"relaxation_and_ground_state": ["The learned potential PET-MAD, first guess at the structure, which DFT may not use (11 atoms): 15 s on 4 vCPUs (AMD EPYC).", "r²SCAN single point, 2 runs (11 atoms, 36 k-points, spin-polarised): 2.5 to 3.0 min each on 4 vCPUs (Intel Xeon).", "r²SCAN single point, 19 runs: from 16 s (11 atoms, 120 k-points, light settings) to 4.9 min (22 atoms, 60 k-points, spin-polarised, light settings) on 16 vCPUs, summing to 32 min.", "r²SCAN relaxation, 2 runs (11 atoms): 21 s (60 k-points, 7 steps) and 86 s (144 k-points, 15 steps) on 16 vCPUs (AMD EPYC).", "r²SCAN single point with band energies (11 atoms, 175 k-points, bands at 434 k-points): 1.9 min on 16 vCPUs (Intel Xeon).", "Together these used 9.9 vCPU-hours."]}}